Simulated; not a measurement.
{"formula": "La2AgSb4", "space_group": "P-4m2", "property": "Bader charges", "method": {"name": "r²SCAN+rVV10, with Bader's analysis of the density", "program": "our DFT code", "known_error": "In our tests on over 100 crystals, our DFT code's and VASP's mean charges of an element differed by 0.01 e in the median, and by about 0.3 e at most, in perchlorates, where our DFT code's match a calculation with all the electrons."}, "notes": ["Sites are numbered by element in the order of the structure's list, and are given only where an element's atoms differ by 0.05 e or more.", "A Bader charge is not an oxidation state: in a salt it's usually smaller, and in an alloy it also counts how the atoms share the space.", "Our own script averages the atoms' charges, and gives any maximum of the density on a bond between two like atoms of a non-metal or metalloid to those atoms.", "Electrons between the atoms, as in an electride, count as an atom's unless the density has a maximum there.", "The values leave out spin–orbit coupling."], "structure": {"cell": {"a": 4.483, "c": 10.064}, "sites": [["La", "2g", 0, 0.5, 0.2437], ["Ag", "1a", 0, 0, 0], ["Sb", "1c", 0.5, 0.5, 0.5], ["Sb", "1d", 0, 0, 0.5], ["Sb", "2g", 0, 0.5, 0.8484]], "relaxed_in": "r²SCAN+rVV10", "starting_structure": "a calculated one from the Alexandria database"}, "values": {"mean_charges_e": {"La": 1.53, "Ag": -0.44, "Sb": -0.65}, "charges_of_unlike_sites_e": {"Sb1": -0.55, "Sb2": -0.54, "Sb3": -0.76}, "mean_basin_volumes_Å3": {"La": 23.0, "Ag": 21.6, "Sb": 33.7}}, "ground_state": {"method": "r²SCAN+rVV10", "program": "our DFT code", "energy_above_hull_meV_per_atom": 71, "magnetic_order": "none"}, "run_times": {"this_property": ["Our DFT code, r²SCAN+rVV10 single point with Bader charges (7 atoms, 432 k-points): 35 s on 4 vCPUs (AMD EPYC)."]}}